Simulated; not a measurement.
{"formula": "Y4Al2O9", "space_group": "P2_1/c", "property": "orbital make-up of the electronic states", "method": {"name": "r²SCAN, with Löwdin's projections of the states", "program": "our DFT code", "known_error": "In our tests on 61 crystals, our DFT code and VASP agreed within 0.05 eV on a centre and 1 point on a share nine times in ten, but another choice of orbitals often changes a share by 10 to 60% of itself, and typically moves a centre by 0.1 eV, or by 0.3 for an early metal's d and 0.7 for a metal's p."}, "notes": ["Our DFT code projects the states on free atoms' orbitals, made orthogonal by Löwdin's method, and our own script averages over energy, so counts and shares are approximate.", "A shell's centre is the mean energy of the middle 80% of its filled states, over all its element's atoms, and its marks are the means around their 10% and 90% points. Its count includes its share of the bonds, so a formally empty shell has one too.", "What a shell has below the lowest energy that is counted, as in the 2s bands of N, O and F, is left out, so its count can be short.", "Energies are from the valence-band top, and states are counted down to −12 eV. A shell may have gaps between its marks, so its centre is a mean and needn't be a level. Weight in a distant band can pull a mark far out, and the centre too.", "The shares of the highest filled and the lowest empty state are means over any states that are degenerate with them. Those within 0.3 eV can differ, since a flatter band nearby can outweigh that state.", "The d shell of Y is wide enough to take in part of the neighbours' states, so its weight in the filled states can be too high.", "The remaining notes are on the crystal's structure and ground state.", "The gap in r²SCAN is typically 20 to 30% too narrow, by our tests."], "caution": "Some of these results are doubtful; see the notes after them.", "values": {"filled_shells": {"Y 4d": {"electrons_per_atom": 1.1, "centre_eV": -2.01, "lower_mark_eV": -3.4, "upper_mark_eV": -0.7}, "Al 3p": {"electrons_per_atom": 0.7, "centre_eV": -2.69, "lower_mark_eV": -3.8, "upper_mark_eV": -1.2}, "O 2p": {"electrons_per_atom": 5.0, "centre_eV": -1.56, "lower_mark_eV": -3.4, "upper_mark_eV": -0.3}}, "shares_within_0.3_eV_of_the_valence_band_top_percent": {"O 2p": 95, "Y 4d": 2, "the rest": 2}, "shares_within_0.3_eV_of_the_conduction_band_bottom_percent": {"Y 4d": 13, "O 2p": 8, "Al 3p": 6, "the rest": 73}, "shares_of_the_highest_filled_state_percent": {"O 2p": 96, "Y 4d": 2, "the rest": 2}, "shares_of_the_lowest_empty_state_percent": {"Y 4d": 11, "O 2p": 5, "Al 3p": 5, "the rest": 79}}, "structure": {"cell": {"a": 7.373, "b": 10.47, "c": 11.136, "beta": 108.53}, "sites": [["Y", "4e", 0.0232, 0.0956, 0.3064], ["Y", "4e", 0.1624, 0.621, 0.5845], ["Y", "4e", 0.3394, 0.1272, 0.9382], ["Y", "4e", 0.476, 0.6098, 0.2146], ["Al", "4e", 0.217, 0.1798, 0.6277], ["Al", "4e", 0.3459, 0.6777, 0.886], ["O", "4e", 0.0738, 0.2349, 0.4807], ["O", "4e", 0.0777, 0.506, 0.3932], ["O", "4e", 0.2115, 0.0171, 0.653], ["O", "4e", 0.2107, 0.7366, 0.2526], ["O", "4e", 0.2309, 0.2387, 0.2687], ["O", "4e", 0.304, 0.5185, 0.8389], ["O", "4e", 0.3628, 0.731, 0.0378], ["O", "4e", 0.4334, 0.2391, 0.6163], ["O", "4e", 0.436, 0.5074, 0.608]], "relaxed_in": "r²SCAN", "starting_structure": "a measured one from the Crystallography Open Database"}, "ground_state": {"method": "r²SCAN", "program": "our DFT code", "energy_above_hull_meV_per_atom": 20, "magnetic_order": "none"}, "notes_on_the_results": {"notes": ["The rest of the states lies in shells that aren't named, such as most elements' outer s, or in no orbital, as between the atoms. At the conduction-band bottom it is so large that the named shells are a poor description. Most metals' empty p shells aren't projected on, so their neighbours' counts and shares take in part of that weight."]}, "run_times": {"this_property": ["Our DFT code, r²SCAN single point with density of states (60 atoms, 36 k-points, 288-point k-mesh for the density of states): 5.9 min on 16 vCPUs (AMD EPYC)."]}}